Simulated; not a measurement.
{"formula": "Ag2HgSiTe4", "space_group": "I-42m", "property": "orbital make-up of the electronic states", "method": {"name": "r²SCAN+rVV10, with Löwdin's projections of the states", "program": "our DFT code", "known_error": "In our tests on 61 crystals, our DFT code and VASP agreed within 0.05 eV on a centre and 1 point on a share nine times in ten, but another choice of orbitals often changes a share by 10 to 60% of itself, and typically moves a centre by 0.1 eV, or by 0.3 for an early metal's d and 0.7 for a metal's p."}, "notes": ["Our DFT code projects the states on free atoms' orbitals, made orthogonal by Löwdin's method, and our own script averages over energy, so counts and shares are approximate.", "A shell's centre is the mean energy of the middle 80% of its filled states, over all its element's atoms, and its marks are the means around their 10% and 90% points. Its count includes its share of the bonds, so a formally empty shell has one too.", "Energies are from the valence-band top, and states are counted down to −12 eV, or −17 for Hg 5d, Si 3p, Te 5s and Te 5p. A shell may have gaps between its marks, so its centre is a mean and needn't be a level. Weight in a distant band can pull a mark far out, and the centre too.", "The shares of the highest filled and the lowest empty state are means over any states that are degenerate with them. Those within 0.3 eV can differ, since a flatter band nearby can outweigh that state.", "These states are calculated without spin–orbit coupling, which would split Hg 5d and Te 5p, and could mix or swap the make-up of the band edges.", "The remaining notes are on the crystal's structure and ground state.", "r²SCAN+rVV10 puts Cu's and Ag's filled d levels too high, so such a compound's gap is typically 0.6 to 1.1 eV too narrow, and can close.", "With spin–orbit coupling a gap in r²SCAN+rVV10 is usually too narrow, so it needn't be nearer the real one than the gap without."], "caution": "Some of these results are doubtful; see the notes after them.", "values": {"filled_shells": {"Ag 4d": {"electrons_per_atom": 9.9, "centre_eV": -4.05, "lower_mark_eV": -4.8, "upper_mark_eV": -2.3}, "Hg 5d": {"electrons_per_atom": 10.0, "centre_eV": -7.14, "lower_mark_eV": -7.4, "upper_mark_eV": -6.6}, "Si 3p": {"electrons_per_atom": 2.5, "centre_eV": null, "lower_mark_eV": null, "upper_mark_eV": -2.3}, "Te 5s": {"electrons_per_atom": 1.8, "centre_eV": -11.45, "lower_mark_eV": -12.7, "upper_mark_eV": -6.5}, "Te 5p": {"electrons_per_atom": 4.6, "centre_eV": -2.82, "lower_mark_eV": -5.8, "upper_mark_eV": -0.7}}, "shares_within_0.3_eV_of_the_valence_band_top_percent": {"Te 5p": 79, "Ag 4d": 15, "Hg 5d": 1, "the rest": 4}, "shares_within_0.3_eV_of_the_conduction_band_bottom_percent": {"Te 5p": 33, "Te 5s": 13, "Si 3p": 5, "Ag 4d": 2, "the rest": 47}, "shares_of_the_highest_filled_state_percent": {"Te 5p": 80, "Ag 4d": 16, "Hg 5d": 1, "the rest": 3}, "shares_of_the_lowest_empty_state_percent": {"Te 5p": 23, "Te 5s": 20, "Ag 4d": 2, "the rest": 54}}, "structure": {"cell": {"a": 6.281, "c": 12.567}, "sites": [["Ag", "4d", 0, 0.5, 0.25], ["Hg", "2a", 0, 0, 0], ["Si", "2b", 0, 0, 0.5], ["Te", "8i", 0.227, 0.227, 0.3779]], "relaxed_in": "r²SCAN+rVV10", "starting_structure": "a calculated one, made by putting other elements into a structure from the Materials Project or the Crystallography Open Database and relaxing it with the learned potential PET-OMat"}, "ground_state": {"method": "r²SCAN+rVV10", "program": "our DFT code", "energy_above_hull_meV_per_atom": 15, "magnetic_order": "none"}, "notes_on_the_results": {"notes": ["Part of Si 3p lies far down, among the s bands, which pull its lower mark down to −11.6 eV, and can pull its centre too, which comes out at −5.29 eV, so neither is given as a value.", "At the conduction-band bottom the band is so light that few k-points lie near it, so the shares within 0.3 eV of it may be off by 10 points.", "The rest of the states lies in shells that aren't named, such as most elements' outer s, or in no orbital, as between the atoms. At the conduction-band bottom it is so large that the named shells are a poor description. Most metals' empty p shells aren't projected on, so their neighbours' counts and shares take in part of that weight."]}, "run_times": {"this_property": ["Our DFT code, r²SCAN+rVV10 single point with density of states (8 atoms, 5×5×5 k-mesh, 10×10×10 k-mesh for the density of states): 49 s on 16 vCPUs (Intel Xeon)."]}}